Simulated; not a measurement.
{"formula": "CrMnRh4Al2", "space_group": "P4/mmm", "property": "relaxed structure and formation energy", "method": {"name": "r²SCAN", "program": "dft", "known_error": "On magnetic metals in our tests, it missed measured formation enthalpies by 0.08 eV per atom and volumes by 2% on average. Its competing phases and elements may have used any of our builds. Put on one zero, their energies agreed within 0.13 meV per atom in nine of ten, but about one magnetic run in fifty ended in another state."}, "notes": ["A learned potential took the relaxation's first steps, and DFT finished it. No distortion of lower symmetry was looked for, except any that an order of spins or orbitals brings, so the crystal may be unstable against one.", "The hull is built from a list of measured and predicted phases of these elements, in the same method. Most of those were relaxed by a learned potential and then loosely by DFT, which in a few left the potential's cell as it was.", "In our tests the cohesive energies of 22 transition metals missed by 0.4 eV per atom on average, and a compound carries its elements' errors in proportion.", "The states at the Fermi level are averaged over about 0.1 eV.", "A label such as Al1 counts that element's sites, in the structure's order.", "Our list of phases has no other structure of this formula, so none was compared.", "r²SCAN puts the magnetic metals Cr, Fe and Co too low in energy beside many of their compounds, so one that has been made can seem unstable, most of all where that element is among its competing phases. In our tests, the formation energies of CoSb, Co₂P, Zr₂Co, HfCo₂, FeGe, FeSi and Cr₃Si lay about 0.1 to 0.2 eV per atom above measured ones, but those of Pt's alloys with Cr or Fe (CrPt₃, FePt, FePt₃ and Fe₃Pt) lay about as far below.", "r²SCAN can give a metal moments that are too large, or that the real one lacks, and can choose the wrong order."], "caution": "Some of these results are doubtful; see the notes after them.", "values": {"formation_energy_eV_per_atom": -0.757, "energy_above_hull_meV_per_atom": 9, "cohesive_energy_eV_per_atom": 5.21, "band_gap_eV": 0.0, "states_at_fermi_level_per_eV_per_atom": 0.34, "unenhanced_sommerfeld_coefficient_mJ_per_K2_per_mol_of_atoms": 0.81, "density_g_per_cm3": 8.77, "volume_Å3_per_atom": 13.55, "magnetic_order": "antiferromagnetic", "kind_of_order_is_decided_in_this_method": true, "net_moment_μB_per_formula_unit": 0.0, "dimensions_of_bonding": 3, "is_polar": false, "nearest_neighbours_Å": {"Cr–Rh": 2.59, "Rh–Al": 2.59, "Mn–Rh": 2.61}, "neighbours": {"Cr": "8 Rh at 2.59 Å and 6 Al (4 at 3.00 and 2 at 3.01 Å)", "Mn": "8 Rh at 2.61 Å and 6 Al (4 at 3.00 and 2 at 3.01 Å)", "Rh": "2 Cr at 2.59 Å, 4 Al (2 at 2.59 and 2 at 2.61 Å), 2 Mn at 2.61 Å and 6 Rh (1 at 2.97, 4 at 3.00 and 1 at 3.06 Å)", "Al1": "8 Rh at 2.61 Å, 4 Mn at 3.00 Å and 2 Cr at 3.01 Å", "Al2": "8 Rh at 2.59 Å, 4 Cr at 3.00 Å and 2 Mn at 3.01 Å"}, "lowest_mixture_of_other_formulas": [{"formula": "MnRh3Al2", "space_group": "P-3m1", "share_of_atoms": 0.75, "formation_energy_eV_per_atom": -0.97, "structure_is_by_analogy": true}, {"formula": "CrRh", "space_group": "P4/mmm", "share_of_atoms": 0.25, "formation_energy_eV_per_atom": -0.15, "structure_is_by_analogy": true}], "energy_above_that_mixture_meV_per_atom": 9}, "structure": {"cell": {"a": 4.24, "c": 6.026}, "sites": [["Cr", "1a", 0, 0, 0], ["Mn", "1d", 0.5, 0.5, 0.5], ["Rh", "4i", 0, 0.5, 0.2461], ["Al", "1b", 0, 0, 0.5], ["Al", "1c", 0.5, 0.5, 0]], "relaxed_in": "r²SCAN", "before_relaxation": {"source": "a calculated one from the Open Quantum Materials Database", "space_group": "P4/mmm", "cell": {"a": 4.261, "c": 6.063}, "sites": [["Cr", "1a", 0, 0, 0], ["Mn", "1d", 0.5, 0.5, 0.5], ["Rh", "4i", 0, 0.5, 0.2472], ["Al", "1b", 0, 0, 0.5], ["Al", "1c", 0.5, 0.5, 0]]}}, "notes_on_the_results": {"notes": ["The formation energy is relative to antiferromagnetic bcc Cr, antiferromagnetic δ-Mn (lower in r²SCAN than its usual form), fcc Rh and fcc Al.", "In its magnetic order, a distortion shifts atoms by up to 0.02 Å, which is averaged out in the structure that is given."]}, "run_times": {"relaxation_and_ground_state": ["The learned potential PET-OMat, first guess at the structure, which DFT may not use (8 atoms): 8 s on 4 vCPUs (AMD EPYC).", "r²SCAN single point, 10 runs (spin-polarised): from 6 s (8 atoms, 392 k-points, light settings) to 35 s (8 atoms, 864 k-points) on 4 vCPUs (AMD EPYC), summing to 2.5 min.", "r²SCAN single point, 8 runs (spin-polarised): from 11 s (16 atoms, 200 k-points, light settings) to 31 s (32 atoms, 216 k-points) on 16 vCPUs (AMD EPYC), summing to 2.3 min.", "r²SCAN relaxation, 3 runs (spin-polarised): from 10 s (8 atoms, 360 k-points, 4 steps) to 25 s (32 atoms, 100 k-points, 5 steps) on 16 vCPUs (AMD EPYC), summing to 56 s.", "r²SCAN single point with band energies (32 atoms, 216 k-points, bands at 78 k-points, spin-polarised): 82 s on 16 vCPUs (AMD EPYC).", "Together these used 84 vCPU-minutes."]}}